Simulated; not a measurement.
{"formula": "LaYNi", "space_group": "P2_1/m", "property": "plasma frequency and Fermi velocity", "method": {"name": "r²SCAN", "program": "The DFT code and BoltzTraP2 26.3.1", "known_error": "In our tests on 28 metals, its plasma frequencies missed the measured ones by 13% in the median and were mostly too high, most of all in the magnets Fe and FeSn, at 1.7 and 2.6 times the measured."}, "notes": ["BoltzTraP2 interpolated the bands from 944 irreducible k-points. The sums over the Fermi surface are at 300 K, without spin–orbit coupling. The plasma frequency is Drude's, unscreened. All electrons are taken to have one mean free path λ, which isn't calculated. Correlations that make electrons heavier are left out."], "structure": {"cell": {"a": 5.534, "b": 4.441, "c": 6.934, "beta": 108.66}, "sites": [["La", "2e", 0.0086, 0.25, 0.3082], ["Y", "2e", 0.5689, 0.25, 0.8179], ["Ni", "2e", 0.1349, 0.25, 0.9563]], "relaxed_in": "r²SCAN", "starting_structure": "a calculated one from the Alexandria database"}, "values": {"plasma_frequency_eV": 2.62, "rms_fermi_velocity_1e5_m_per_s": 2.91, "resistivity_times_mean_free_path_1e-16_ohm_m2": 22.6, "lowest_plasma_frequency_eV": 2.19, "highest_plasma_frequency_eV": 2.99, "resistivity_times_mean_free_path_along_best_axis_1e-16_ohm_m2": 19.4, "resistivity_times_mean_free_path_along_worst_axis_1e-16_ohm_m2": 28.7}, "ground_state": {"method": "r²SCAN", "program": "dft", "energy_above_hull_meV_per_atom": 42, "magnetic_order": "none"}, "notes_on_the_results": {"notes": ["The plasma frequency is 2.99 eV along b, 2.61 at 3° from a and 2.19 at 3° from the normal to the ab plane, with a root mean square of 2.62. On their own k-mesh, these sums have 0.83 states per eV and atom at the Fermi level.", "The resistivity times λ is 19.4 × 10⁻¹⁶ Ω m² along b, 21.5 at 10° from a and 28.7 at 10° from the normal to the ab plane, with a harmonic mean of 22.6."]}, "run_times": {"this_property": ["r²SCAN single point with band energies, 5 runs (6 atoms, 294 k-points): from 8 s (bands at 144 k-points) to 16 s (bands at 320 k-points) on 16 vCPUs (AMD EPYC), summing to 63 s.", "BoltzTraP2, band interpolation and Boltzmann transport, 3 runs (6 atoms, 4 bands): from 3 s (144 irreducible k-points) to 6 s (944 irreducible k-points) on 4 vCPUs (AMD EPYC), summing to 12 s.", "Together these used 18 vCPU-minutes."]}}